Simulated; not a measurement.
{"formula": "LiAc2CoO6", "space_group": "I4/mmm", "property": "Bader charges", "method": {"name": "r²SCAN+U (U = 2.3 eV on Co), with Bader's analysis of the density", "program": "our DFT code", "known_error": "In our tests on over 100 crystals, our DFT code's and VASP's mean charges of an element differed by 0.01 e in the median, and by about 0.3 e at most, in perchlorates, where our DFT code's match a calculation with all the electrons."}, "notes": ["A Bader charge is not an oxidation state: in a salt it's usually smaller, and in an alloy it also counts how the atoms share the space.", "Our own script averages the atoms' charges, and gives any maximum of the density on a bond between two like atoms of a non-metal or metalloid to those atoms.", "The values leave out spin–orbit coupling.", "The remaining notes are on the crystal's structure and ground state.", "In our tests on oxides, the gap in r²SCAN with a U missed measured ones by 0.5 eV on average, and was about as often too wide as too narrow.", "With spin–orbit coupling a gap in r²SCAN+U is usually too narrow, so it needn't be nearer the real one than the gap without.", "r²SCAN+U can choose the wrong magnetic order, or give one to a crystal that really has none.", "With a U, an order of the d orbitals can distort a crystal far more than it really does."], "values": {"mean_charges_e": {"Li": 0.9, "Co": 1.77, "Ac": 2.3, "O": -1.21}, "mean_basin_volumes_Å3": {"Li": 2.7, "Co": 6.1, "Ac": 19.4, "O": 11.7}}, "structure": {"cell": {"a": 5.483, "c": 7.832}, "sites": [["Li", "2a", 0, 0, 0], ["Co", "2b", 0, 0, 0.5], ["Ac", "4d", 0, 0.5, 0.25], ["O", "4e", 0, 0, 0.2611], ["O", "8h", 0.2625, 0.2625, 0]], "relaxed_in": "r²SCAN+U (U = 2.3 eV on Co)", "starting_structure": "a calculated one from the Alexandria database"}, "ground_state": {"method": "r²SCAN+U", "program": "our DFT code", "energy_above_hull_meV_per_atom": 0, "magnetic_order": "antiferromagnetic"}, "notes_on_the_results": {"notes": ["The remaining notes are on the crystal's structure and ground state.", "The crystal's structure is within 0.1 Å of space group Fm-3m.", "The crystal's relaxation began in space group Fm-3m with 10 atoms in the primitive cell, and didn't keep that symmetry."]}, "run_times": {"this_property": ["Our DFT code, r²SCAN+U single point with Bader charges (20 atoms, 200 k-points, spin-polarised): 85 s on 16 vCPUs (Intel Xeon)."]}}